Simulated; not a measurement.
{"material": "amorphous Sn₀.₈Si₀.₂O₂ on GaN", "family": "amorphous insulators on GaN and silicon carbide", "design": {"channel": "GaN", "host": "Sn", "guest": "Si", "share": 0.2, "nitrogen": 0}, "what": "one periodic stack of amorphous Sn₀.₈Si₀.₂O₂ and GaN(0001), with two interfaces", "formula": "Ga120Sn32H18N120O89Si8", "method": "Quenched from the melt with the learned potential PET-MAD, and partly relaxed in r²SCAN with the channel's inner planes held. The barriers use this stack's line-up, HSE06 edges for the channel, and dielectric-dependent PBE0 edges for the vibrating glass. The channel is two mirrored halves, whose backs are capped with hydrogen and face each other across a gap.", "check_against_measurements": {"summary": "Barriers for holes were compared with 18 photoemission values from three groups, mostly of simple oxides on GaN. A change of insulator within one group's values was 0.63 eV off, against 1.03 eV for predicting no change, but among the metal oxides alone it was hardly better than predicting no change. Barriers for electrons failed the same check (1.6 eV off, no better than no change), and oxynitrides, the interface's own dipole and the other properties are unchecked.", "properties": {"barrier for holes": {"bar": "missed, with an error in a change of 0.63 eV, where 0.5 was allowed and predicting no change gives 1.03", "least_change_taken_as_resolved": "0.65 eV"}}, "failed": {"barrier for electrons": "an error in a change of 1.63 eV, against a bar of 0.50 and 1.60 for predicting no change"}}, "known_limit": "Against 12 measured cases on GaN and SiC, ten of this method's conduction edges were within about 0.8 eV, as often high as low. MgO's was about 3 eV too low, and that of an oxide of Al and Ti 1.5 eV too high. So a change in the barrier for electrons between insulators was no better than predicting none.", "caveats": ["By our own rule, a cell is partly crystallised if its cations' strongest Bragg peak is over half a perfect crystal's. Glassy ones have 0.15 to 0.4 of it, and some lie between.", "The hybrid's gaps of these glasses can miss those of real films by about 2 eV either way. Silica's is 9.9 eV against a measured 8.9 (Afanas'ev and Stesmans, 2000), and MgO's barriers on GaN are 2.3 eV for holes and 0.1 for electrons, against a measured 1.2 and 2.8 (Supardan and colleagues, 2019)."], "quench_ps": 13.8, "partly_crystallised": false, "strongest_bragg_peak_of_the_cations": 0.261, "barriers_ev": {"electrons": -0.65, "holes": 1.567}, "r2scan_gap_at_one_k_point_ev": 1.424, "largest_force_left_ev_angstrom": 0.059, "structure_from_learned_potential": {"lattice_angstrom": [[9.567, 5.524, 0.0], [-9.567, 5.524, 0.0], [0.0, 0.0, 49.346]], "sites_fractional": [["Ga", 0.9998, 0.5008, 0.5672], ["Ga", 0.17, 0.8343, 0.5687], ["Ga", 0.9977, 0.9978, 0.5699], ["Ga", 0.1678, 0.3302, 0.5704], ["Ga", 0.3287, 0.6622, 0.567], ["Ga", 0.3417, 0.1735, 0.5705], ["Ga", 0.4993, 0.4994, 0.5678], ["Ga", 0.6639, 0.8304, 0.5704], ["Ga", 0.4985, 0.0023, 0.5688], ["Ga", 0.6703, 0.3355, 0.5664], ["Ga", 0.8313, 0.6639, 0.5679], ["Ga", 0.8359, 0.1723, 0.5706], ["N", 0.1663, 0.667, 0.5542], ["N", 0.3317, 0.0038, 0.5556], ["N", 0.167, 0.1624, 0.5568], ["N", 0.3302, 0.4966, 0.555], ["N", 0.4987, 0.8323, 0.5568], ["N", 0.504, 0.3362, 0.5545], ["N", 0.6663, 0.6674, 0.5554], ["N", 0.8308, 0.0001, 0.5574], ["N", 0.6693, 0.1666, 0.5554], ["N", 0.8354, 0.502, 0.5544], ["N", 0.9995, 0.8323, 0.5566], ["N", 0.0045, 0.3352, 0.556], ["Ga", 0.1666, 0.6669, 0.5155], ["Ga", 0.333, 0.0011, 0.5164], ["Ga", 0.1671, 0.166, 0.5169], ["Ga", 0.3321, 0.4988, 0.5159], ["Ga", 0.5003, 0.8335, 0.5166], ["Ga", 0.5, 0.3333, 0.5157], ["Ga", 0.6663, 0.6668, 0.5161], ["Ga", 0.8328, 0.0002, 0.5171], ["Ga", 0.6675, 0.1662, 0.5162], ["Ga", 0.8337, 0.5005, 0.5153], ["Ga", 0.0004, 0.8336, 0.5166], ["Ga", 0.0011, 0.3333, 0.5165], ["N", 0.0, 0.5, 0.503], ["N", 0.1667, 0.8333, 0.503], ["N", 0.0, 0.0, 0.503], ["N", 0.1667, 0.3333, 0.503], ["N", 0.3333, 0.6667, 0.503], ["N", 0.3333, 0.1667, 0.503], ["N", 0.5, 0.5, 0.503], ["N", 0.6667, 0.8333, 0.503], ["N", 0.5, 0.0, 0.503], ["N", 0.6667, 0.3333, 0.503], ["N", 0.8333, 0.6667, 0.503], ["N", 0.8333, 0.1667, 0.503], ["Ga", 0.0, 0.5, 0.4633], ["Ga", 0.1667, 0.8333, 0.4633], ["Ga", 0.0, 0.0, 0.4633], ["Ga", 0.1667, 0.3333, 0.4633], ["Ga", 0.3333, 0.6667, 0.4633], ["Ga", 0.3333, 0.1667, 0.4633], ["Ga", 0.5, 0.5, 0.4633], ["Ga", 0.6667, 0.8333, 0.4633], ["Ga", 0.5, 0.0, 0.4633], ["Ga", 0.6667, 0.3333, 0.4633], ["Ga", 0.8333, 0.6667, 0.4633], ["Ga", 0.8333, 0.1667, 0.4633], ["N", 0.1667, 0.6667, 0.4504], ["N", 0.3333, 1.0, 0.4504], ["N", 0.1667, 0.1667, 0.4504], ["N", 0.3333, 0.5, 0.4504], ["N", 0.5, 0.8333, 0.4504], ["N", 0.5, 0.3333, 0.4504], ["N", 0.6667, 0.6667, 0.4504], ["N", 0.8333, 1.0, 0.4504], ["N", 0.6667, 0.1667, 0.4504], ["N", 0.8333, 0.5, 0.4504], ["N", 0.0, 0.8333, 0.4504], ["N", 1.0, 0.3333, 0.4504], ["Ga", 0.1667, 0.6667, 0.4107], ["Ga", 0.3333, 1.0, 0.4107], ["Ga", 0.1667, 0.1667, 0.4107], ["Ga", 0.3333, 0.5, 0.4107], ["Ga", 0.5, 0.8333, 0.4107], ["Ga", 0.5, 0.3333, 0.4107], ["Ga", 0.6667, 0.6667, 0.4107], ["Ga", 0.8333, 1.0, 0.4107], ["Ga", 0.6667, 0.1667, 0.4107], ["Ga", 0.8333, 0.5, 0.4107], ["Ga", 0.0, 0.8333, 0.4107], ["Ga", 1.0, 0.3333, 0.4107], ["N", 0.0, 0.5, 0.3977], ["N", 0.1667, 0.8333, 0.3977], ["N", 0.0, 0.0, 0.3977], ["N", 0.1667, 0.3333, 0.3977], ["N", 0.3333, 0.6667, 0.3977], ["N", 0.3333, 0.1667, 0.3977], ["N", 0.5, 0.5, 0.3977], ["N", 0.6667, 0.8333, 0.3977], ["N", 0.5, 0.0, 0.3977], ["N", 0.6667, 0.3333, 0.3977], ["N", 0.8333, 0.6667, 0.3977], ["N", 0.8333, 0.1667, 0.3977], ["Ga", 0.0, 0.5, 0.3581], ["Ga", 0.1667, 0.8333, 0.3581], ["Ga", 0.0, 0.0, 0.3581], ["Ga", 0.1667, 0.3333, 0.3581], ["Ga", 0.3333, 0.6667, 0.3581], ["Ga", 0.3333, 0.1667, 0.3581], ["Ga", 0.5, 0.5, 0.3581], ["Ga", 0.6667, 0.8333, 0.3581], ["Ga", 0.5, 0.0, 0.3581], ["Ga", 0.6667, 0.3333, 0.3581], ["Ga", 0.8333, 0.6667, 0.3581], ["Ga", 0.8333, 0.1667, 0.3581], ["N", 0.1667, 0.6667, 0.3451], ["N", 0.3333, 1.0, 0.3451], ["N", 0.1667, 0.1667, 0.3451], ["N", 0.3333, 0.5, 0.3451], ["N", 0.5, 0.8333, 0.3451], ["N", 0.5, 0.3333, 0.3451], ["N", 0.6667, 0.6667, 0.3451], ["N", 0.8333, 1.0, 0.3451], ["N", 0.6667, 0.1667, 0.3451], ["N", 0.8333, 0.5, 0.3451], ["N", 0.0, 0.8333, 0.3451], ["N", 1.0, 0.3333, 0.3451], ["H", 0.3333, 1.0, 0.3244], ["H", 0.1667, 0.1667, 0.3244], ["H", 0.3333, 0.5, 0.3244], ["H", 0.5, 0.8333, 0.3244], ["H", 0.6667, 0.6667, 0.3244], ["H", 0.6667, 0.1667, 0.3244], ["H", 0.8333, 0.5, 0.3244], ["H", 0.0, 0.8333, 0.3244], ["H", 1.0, 0.3333, 0.3244], ["Ga", 0.9977, 0.5003, 0.9976], ["Ga", 0.1732, 0.835, 0.9996], ["Ga", 0.9992, 0.9972, 0.0012], ["Ga", 0.1715, 0.3353, 0.0007], ["Ga", 0.3336, 0.664, 0.9991], ["Ga", 0.3349, 0.1662, 0.0017], ["Ga", 0.5015, 0.4985, 0.9993], ["Ga", 0.6666, 0.8284, 0.9993], ["Ga", 0.5041, 0.0012, 1.0], ["Ga", 0.6689, 0.3334, 0.999], ["Ga", 0.8354, 0.6664, 0.0013], ["Ga", 0.8389, 0.1671, 0.9984], ["N", 0.1655, 0.6645, 0.012], ["N", 0.338, 0.9999, 0.0134], ["N", 0.1658, 0.1641, 0.0138], ["N", 0.3379, 0.5018, 0.0134], ["N", 0.5019, 0.8335, 0.0125], ["N", 0.5024, 0.3318, 0.0131], ["N", 0.6682, 0.6657, 0.0135], ["N", 0.8319, 0.9972, 0.0125], ["N", 0.6715, 0.1662, 0.0122], ["N", 0.8333, 0.4995, 0.0132], ["N", 0.0046, 0.8329, 0.0133], ["N", 0.0025, 0.336, 0.0121], ["Ga", 0.1661, 0.6657, 0.0517], ["Ga", 0.334, 0.9996, 0.0527], ["Ga", 0.1665, 0.1665, 0.0529], ["Ga", 0.3345, 0.5007, 0.0524], ["Ga", 0.5002, 0.8332, 0.052], ["Ga", 0.5012, 0.3338, 0.0523], ["Ga", 0.6666, 0.6665, 0.0525], ["Ga", 0.8325, 0.9996, 0.0521], ["Ga", 0.6676, 0.1667, 0.0519], ["Ga", 0.8335, 0.4996, 0.0523], ["Ga", 0.0009, 0.8332, 0.0526], ["Ga", 0.0001, 0.3341, 0.0517], ["N", 0.0, 0.5, 0.0656], ["N", 0.1667, 0.8333, 0.0656], ["N", 0.0, 0.0, 0.0656], ["N", 0.1667, 0.3333, 0.0656], ["N", 0.3333, 0.6667, 0.0656], ["N", 0.3333, 0.1667, 0.0656], ["N", 0.5, 0.5, 0.0656], ["N", 0.6667, 0.8333, 0.0656], ["N", 0.5, 0.0, 0.0656], ["N", 0.6667, 0.3333, 0.0656], ["N", 0.8333, 0.6667, 0.0656], ["N", 0.8333, 0.1667, 0.0656], ["Ga", 0.0, 0.5, 0.1053], ["Ga", 0.1667, 0.8333, 0.1053], ["Ga", 0.0, 0.0, 0.1053], ["Ga", 0.1667, 0.3333, 0.1053], ["Ga", 0.3333, 0.6667, 0.1053], ["Ga", 0.3333, 0.1667, 0.1053], ["Ga", 0.5, 0.5, 0.1053], ["Ga", 0.6667, 0.8333, 0.1053], ["Ga", 0.5, 0.0, 0.1053], ["Ga", 0.6667, 0.3333, 0.1053], ["Ga", 0.8333, 0.6667, 0.1053], ["Ga", 0.8333, 0.1667, 0.1053], ["N", 0.1667, 0.6667, 0.1182], ["N", 0.3333, 1.0, 0.1182], ["N", 0.1667, 0.1667, 0.1182], ["N", 0.3333, 0.5, 0.1182], ["N", 0.5, 0.8333, 0.1182], ["N", 0.5, 0.3333, 0.1182], ["N", 0.6667, 0.6667, 0.1182], ["N", 0.8333, 1.0, 0.1182], ["N", 0.6667, 0.1667, 0.1182], ["N", 0.8333, 0.5, 0.1182], ["N", 0.0, 0.8333, 0.1182], ["N", 1.0, 0.3333, 0.1182], ["Ga", 0.1667, 0.6667, 0.1579], ["Ga", 0.3333, 1.0, 0.1579], ["Ga", 0.1667, 0.1667, 0.1579], ["Ga", 0.3333, 0.5, 0.1579], ["Ga", 0.5, 0.8333, 0.1579], ["Ga", 0.5, 0.3333, 0.1579], ["Ga", 0.6667, 0.6667, 0.1579], ["Ga", 0.8333, 1.0, 0.1579], ["Ga", 0.6667, 0.1667, 0.1579], ["Ga", 0.8333, 0.5, 0.1579], ["Ga", 0.0, 0.8333, 0.1579], ["Ga", 1.0, 0.3333, 0.1579], ["N", 0.0, 0.5, 0.1709], ["N", 0.1667, 0.8333, 0.1709], ["N", 0.0, 0.0, 0.1709], ["N", 0.1667, 0.3333, 0.1709], ["N", 0.3333, 0.6667, 0.1709], ["N", 0.3333, 0.1667, 0.1709], ["N", 0.5, 0.5, 0.1709], ["N", 0.6667, 0.8333, 0.1709], ["N", 0.5, 0.0, 0.1709], ["N", 0.6667, 0.3333, 0.1709], ["N", 0.8333, 0.6667, 0.1709], ["N", 0.8333, 0.1667, 0.1709], ["Ga", 0.0, 0.5, 0.2105], ["Ga", 0.1667, 0.8333, 0.2105], ["Ga", 0.0, 0.0, 0.2105], ["Ga", 0.1667, 0.3333, 0.2105], ["Ga", 0.3333, 0.6667, 0.2105], ["Ga", 0.3333, 0.1667, 0.2105], ["Ga", 0.5, 0.5, 0.2105], ["Ga", 0.6667, 0.8333, 0.2105], ["Ga", 0.5, 0.0, 0.2105], ["Ga", 0.6667, 0.3333, 0.2105], ["Ga", 0.8333, 0.6667, 0.2105], ["Ga", 0.8333, 0.1667, 0.2105], ["N", 0.1667, 0.6667, 0.2235], ["N", 0.3333, 1.0, 0.2235], ["N", 0.1667, 0.1667, 0.2235], ["N", 0.3333, 0.5, 0.2235], ["N", 0.5, 0.8333, 0.2235], ["N", 0.5, 0.3333, 0.2235], ["N", 0.6667, 0.6667, 0.2235], ["N", 0.8333, 1.0, 0.2235], ["N", 0.6667, 0.1667, 0.2235], ["N", 0.8333, 0.5, 0.2235], ["N", 0.0, 0.8333, 0.2235], ["N", 1.0, 0.3333, 0.2235], ["H", 0.3333, 1.0, 0.2442], ["H", 0.1667, 0.1667, 0.2442], ["H", 0.3333, 0.5, 0.2442], ["H", 0.5, 0.8333, 0.2442], ["H", 0.6667, 0.6667, 0.2442], ["H", 0.6667, 0.1667, 0.2442], ["H", 0.8333, 0.5, 0.2442], ["H", 0.0, 0.8333, 0.2442], ["H", 1.0, 0.3333, 0.2442], ["Sn", 0.7057, 0.8797, 0.8247], ["O", 0.2592, 0.5523, 0.6859], ["Si", 0.9667, 0.8235, 0.8048], ["O", 0.106, 0.9028, 0.7187], ["O", 0.4594, 0.8223, 0.6468], ["Sn", 0.4639, 0.6589, 0.6324], ["O", 0.1655, 0.0194, 0.9213], ["Sn", 0.5674, 0.3429, 0.888], ["O", 0.5809, 0.4599, 0.7019], ["O", 0.3313, 0.6691, 0.9625], ["O", 0.8757, 0.1596, 0.9625], ["Sn", 0.0699, 0.1085, 0.6392], ["O", 0.9721, 0.678, 0.8067], ["O", 0.9661, 0.5027, 0.9611], ["O", 0.7806, 0.5017, 0.922], ["Sn", 0.7806, 0.8923, 0.889], ["O", 0.3762, 0.9173, 0.8242], ["O", 0.4353, 0.0923, 0.6615], ["O", 0.3557, 0.8379, 0.7026], ["O", 0.9398, 0.2999, 0.7677], ["O", 0.3358, 0.4343, 0.8658], ["O", 0.9883, 0.3521, 0.8699], ["Sn", 0.9917, 0.2388, 0.7351], ["O", 0.6312, 0.1811, 0.8783], ["Sn", 0.1291, 0.9989, 0.8612], ["O", 0.5554, 0.5206, 0.9031], ["O", 0.1708, 0.8979, 0.661], ["O", 0.7008, 0.3414, 0.6034], ["Sn", 0.0035, 0.7943, 0.6831], ["O", 0.5612, 0.1902, 0.7135], ["Sn", 0.8101, 0.7926, 0.631], ["Sn", 0.1513, 0.3464, 0.8838], ["Sn", 0.8019, 0.2149, 0.8572], ["O", 0.0556, 0.7296, 0.912], ["O", 0.4649, 0.4951, 0.6041], ["O", 0.8603, 0.033, 0.7296], ["Sn", 0.2198, 0.8129, 0.731], ["O", 0.4589, 0.2104, 0.9167], ["O", 0.1881, 0.2954, 0.6067], ["Sn", 0.6598, 0.6269, 0.9394], ["O", 0.7955, 0.0219, 0.857], ["O", 0.9739, 0.3404, 0.7049], ["O", 0.7901, 0.0275, 0.7966], ["O", 0.0461, 0.6423, 0.8642], ["Si", 0.8581, 0.2294, 0.6378], ["Sn", 0.4552, 0.6211, 0.882], ["O", 0.8141, 0.7906, 0.8152], ["O", 0.7404, 0.4808, 0.8671], ["O", 0.8575, 0.6532, 0.6562], ["O", 0.2664, 0.2168, 0.6475], ["O", 0.6528, 0.1258, 0.8282], ["O", 0.8841, 0.2191, 0.6057], ["O", 0.3984, 0.2367, 0.6065], ["O", 0.2571, 0.4017, 0.7352], ["O", 0.5667, 0.7664, 0.9114], ["Si", 0.825, 0.4116, 0.9434], ["O", 0.964, 0.193, 0.6536], ["O", 0.8438, 0.6931, 0.9638], ["O", 0.824, 0.7711, 0.9166], ["O", 0.5374, 0.6982, 0.7204], ["Sn", 0.7766, 0.1977, 0.792], ["O", 0.9857, 0.8628, 0.7726], ["O", 0.3246, 0.1537, 0.9644], ["Si", 0.3706, 0.7691, 0.8287], ["O", 0.3335, 0.9621, 0.7568], ["Sn", 0.3363, 0.8764, 0.6645], ["Sn", 0.6467, 0.6533, 0.6958], ["O", 0.2095, 0.3389, 0.965], ["O", 0.1853, 0.8621, 0.9621], ["O", 0.0072, 0.9951, 0.9631], ["Sn", 0.0652, 0.5026, 0.6804], ["O", 0.8436, 0.7711, 0.7091], ["O", 0.2481, 0.5663, 0.8984], ["O", 0.1024, 0.1522, 0.8716], ["O", 0.697, 0.15, 0.6448], ["O", 0.3094, 0.2237, 0.7037], ["O", 0.3674, 0.4665, 0.6471], ["O", 0.9351, 0.8451, 0.8728], ["O", 0.8845, 0.358, 0.8221], ["O", 0.4819, 0.0171, 0.6043], ["O", 0.0059, 0.538, 0.6046], ["O", 0.2702, 0.9421, 0.8722], ["O", 0.7978, 0.0445, 0.9132], ["Sn", 0.0242, 0.5607, 0.8267], ["O", 0.6917, 0.3239, 0.9628], ["Sn", 0.3345, 0.6011, 0.7223], ["O", 0.12, 0.1516, 0.7425], ["O", 0.3953, 0.2719, 0.7551], ["Sn", 0.8833, 0.6409, 0.8877], ["Si", 0.1598, 0.6613, 0.6161], ["O", 0.5265, 0.488, 0.9633], ["Sn", 0.4819, 0.1538, 0.7497], ["O", 0.6415, 0.7085, 0.6571], ["Si", 0.2846, 0.2679, 0.7335], ["Sn", 0.4688, 0.0751, 0.8498], ["Sn", 0.4905, 0.2684, 0.686], ["Sn", 0.1663, 0.1714, 0.9458], ["O", 0.9687, 0.9707, 0.6078], ["O", 0.289, 0.6351, 0.6047], ["O", 0.911, 0.3977, 0.6502], ["O", 0.1584, 0.6533, 0.6487], ["Sn", 0.5461, 0.1787, 0.6276], ["O", 0.3841, 0.7584, 0.8627], ["O", 0.6429, 0.7996, 0.9617], ["O", 0.2268, 0.6518, 0.7466], ["O", 0.2236, 0.6332, 0.8196], ["O", 0.5043, 0.7688, 0.8156], ["O", 0.6107, 0.3597, 0.6505], ["Sn", 0.4853, 0.8191, 0.9433], ["Si", 0.342, 0.3468, 0.6232], ["Sn", 0.0145, 0.8349, 0.9421], ["O", 0.3694, 0.8731, 0.9169], ["O", 0.8091, 0.6441, 0.6057], ["Sn", 0.3599, 0.034, 0.9374], ["O", 0.8501, 0.3056, 0.9232], ["O", 0.6294, 0.2209, 0.7762], ["Sn", 0.9646, 0.9378, 0.7386], ["O", 0.6428, 0.7509, 0.862], ["O", 0.0935, 0.9488, 0.8225], ["O", 0.4971, 0.9948, 0.9613], ["O", 0.0577, 0.241, 0.9202], ["O", 0.1815, 0.8079, 0.605], ["Si", 0.8905, 0.1867, 0.9306], ["O", 0.0481, 0.6529, 0.7008], ["Sn", 0.2247, 0.74, 0.8892], ["O", 0.4333, 0.2295, 0.8568], ["O", 0.6508, 0.794, 0.6081], ["O", 0.9436, 0.9251, 0.6597], ["Sn", 0.807, 0.49, 0.6315]]}, "structure_after_r2scan": {"lattice_angstrom": [[9.567, 5.524, 0.0], [-9.567, 5.524, 0.0], [0.0, 0.0, 49.346]], "sites_fractional": [["Ga", 0.9998, 0.5014, 0.5672], ["Ga", 0.17, 0.8347, 0.5689], ["Ga", 0.9977, 0.998, 0.5693], ["Ga", 0.1681, 0.3306, 0.5703], ["Ga", 0.3281, 0.6622, 0.5672], ["Ga", 0.3418, 0.1739, 0.5704], ["Ga", 0.4993, 0.5001, 0.5675], ["Ga", 0.664, 0.8309, 0.57], ["Ga", 0.4983, 0.0019, 0.569], ["Ga", 0.6699, 0.3349, 0.5663], ["Ga", 0.8308, 0.6638, 0.5674], ["Ga", 0.8362, 0.1722, 0.5704], ["N", 0.1662, 0.6676, 0.5543], ["N", 0.3319, 0.004, 0.5558], ["N", 0.1675, 0.1633, 0.5569], ["N", 0.33, 0.4971, 0.555], ["N", 0.4981, 0.8321, 0.5569], ["N", 0.504, 0.3366, 0.5546], ["N", 0.6661, 0.6677, 0.5552], ["N", 0.8309, 0.0005, 0.5572], ["N", 0.6692, 0.1663, 0.5555], ["N", 0.8351, 0.5016, 0.5544], ["N", 0.9996, 0.8323, 0.5566], ["N", 0.0046, 0.3358, 0.5562], ["Ga", 0.1666, 0.667, 0.5155], ["Ga", 0.333, 0.0011, 0.5164], ["Ga", 0.1673, 0.1662, 0.5168], ["Ga", 0.3321, 0.499, 0.5159], ["Ga", 0.5001, 0.8335, 0.5166], ["Ga", 0.5, 0.3334, 0.5156], ["Ga", 0.6663, 0.6669, 0.5159], ["Ga", 0.8327, 0.0003, 0.5169], ["Ga", 0.6674, 0.1661, 0.5161], ["Ga", 0.8337, 0.5004, 0.5153], ["Ga", 0.0005, 0.8336, 0.5164], ["Ga", 0.0012, 0.3335, 0.5165], ["N", 0.0, 0.5, 0.503], ["N", 0.1667, 0.8333, 0.503], ["N", 0.0, 0.0, 0.503], ["N", 0.1667, 0.3333, 0.503], ["N", 0.3333, 0.6667, 0.503], ["N", 0.3333, 0.1667, 0.503], ["N", 0.5, 0.5, 0.503], ["N", 0.6667, 0.8333, 0.503], ["N", 0.5, 0.0, 0.503], ["N", 0.6667, 0.3333, 0.503], ["N", 0.8333, 0.6667, 0.503], ["N", 0.8333, 0.1667, 0.503], ["Ga", 0.0, 0.5, 0.4633], ["Ga", 0.1667, 0.8333, 0.4633], ["Ga", 0.0, 0.0, 0.4633], ["Ga", 0.1667, 0.3333, 0.4633], ["Ga", 0.3333, 0.6667, 0.4633], ["Ga", 0.3333, 0.1667, 0.4633], ["Ga", 0.5, 0.5, 0.4633], ["Ga", 0.6667, 0.8333, 0.4633], ["Ga", 0.5, 0.0, 0.4633], ["Ga", 0.6667, 0.3333, 0.4633], ["Ga", 0.8333, 0.6667, 0.4633], ["Ga", 0.8333, 0.1667, 0.4633], ["N", 0.1667, 0.6667, 0.4504], ["N", 0.3333, 1.0, 0.4504], ["N", 0.1667, 0.1667, 0.4504], ["N", 0.3333, 0.5, 0.4504], ["N", 0.5, 0.8333, 0.4504], ["N", 0.5, 0.3333, 0.4504], ["N", 0.6667, 0.6667, 0.4504], ["N", 0.8333, 1.0, 0.4504], ["N", 0.6667, 0.1667, 0.4504], ["N", 0.8333, 0.5, 0.4504], ["N", 0.0, 0.8333, 0.4504], ["N", 1.0, 0.3333, 0.4504], ["Ga", 0.1667, 0.6667, 0.4107], ["Ga", 0.3333, 1.0, 0.4107], ["Ga", 0.1667, 0.1667, 0.4107], ["Ga", 0.3333, 0.5, 0.4107], ["Ga", 0.5, 0.8333, 0.4107], ["Ga", 0.5, 0.3333, 0.4107], ["Ga", 0.6667, 0.6667, 0.4107], ["Ga", 0.8333, 1.0, 0.4107], ["Ga", 0.6667, 0.1667, 0.4107], ["Ga", 0.8333, 0.5, 0.4107], ["Ga", 0.0, 0.8333, 0.4107], ["Ga", 1.0, 0.3333, 0.4107], ["N", 0.0, 0.5, 0.3977], ["N", 0.1667, 0.8333, 0.3977], ["N", 0.0, 0.0, 0.3977], ["N", 0.1667, 0.3333, 0.3977], ["N", 0.3333, 0.6667, 0.3977], ["N", 0.3333, 0.1667, 0.3977], ["N", 0.5, 0.5, 0.3977], ["N", 0.6667, 0.8333, 0.3977], ["N", 0.5, 0.0, 0.3977], ["N", 0.6667, 0.3333, 0.3977], ["N", 0.8333, 0.6667, 0.3977], ["N", 0.8333, 0.1667, 0.3977], ["Ga", 0.0, 0.5, 0.3581], ["Ga", 0.1667, 0.8333, 0.3581], ["Ga", 0.0, 0.0, 0.3581], ["Ga", 0.1667, 0.3333, 0.3581], ["Ga", 0.3333, 0.6667, 0.3581], ["Ga", 0.3333, 0.1667, 0.3581], ["Ga", 0.5, 0.5, 0.3581], ["Ga", 0.6667, 0.8333, 0.3581], ["Ga", 0.5, 0.0, 0.3581], ["Ga", 0.6667, 0.3333, 0.3581], ["Ga", 0.8333, 0.6667, 0.3581], ["Ga", 0.8333, 0.1667, 0.3581], ["N", 0.1667, 0.6667, 0.3451], ["N", 0.3333, 1.0, 0.3451], ["N", 0.1667, 0.1667, 0.3451], ["N", 0.3333, 0.5, 0.3451], ["N", 0.5, 0.8333, 0.3451], ["N", 0.5, 0.3333, 0.3451], ["N", 0.6667, 0.6667, 0.3451], ["N", 0.8333, 1.0, 0.3451], ["N", 0.6667, 0.1667, 0.3451], ["N", 0.8333, 0.5, 0.3451], ["N", 0.0, 0.8333, 0.3451], ["N", 1.0, 0.3333, 0.3451], ["H", 0.3333, 1.0, 0.3244], ["H", 0.1667, 0.1667, 0.3244], ["H", 0.3333, 0.5, 0.3244], ["H", 0.5, 0.8333, 0.3244], ["H", 0.6667, 0.6667, 0.3244], ["H", 0.6667, 0.1667, 0.3244], ["H", 0.8333, 0.5, 0.3244], ["H", 0.0, 0.8333, 0.3244], ["H", 1.0, 0.3333, 0.3244], ["Ga", 0.9952, 0.5007, 0.9976], ["Ga", 0.1704, 0.8353, 0.9998], ["Ga", 0.9973, 0.9982, 0.0018], ["Ga", 0.1698, 0.3364, 0.0008], ["Ga", 0.3311, 0.6645, 0.9991], ["Ga", 0.3326, 0.1668, 0.0021], ["Ga", 0.4997, 0.4981, 0.0001], ["Ga", 0.6635, 0.8281, 0.9989], ["Ga", 0.502, 0.0023, 0.0001], ["Ga", 0.6671, 0.3336, 0.9996], ["Ga", 0.8336, 0.6672, 0.0019], ["Ga", 0.837, 0.1672, 0.9988], ["N", 0.1634, 0.665, 0.0119], ["N", 0.3359, 0.0002, 0.0133], ["N", 0.1642, 0.1654, 0.0139], ["N", 0.3361, 0.5027, 0.0134], ["N", 0.4999, 0.8342, 0.0122], ["N", 0.5006, 0.3315, 0.0134], ["N", 0.6663, 0.6665, 0.0134], ["N", 0.8291, 0.9966, 0.0124], ["N", 0.6698, 0.1665, 0.0122], ["N", 0.8317, 0.5002, 0.0134], ["N", 0.0029, 0.8339, 0.0133], ["N", 0.0007, 0.3366, 0.012], ["Ga", 0.1657, 0.6658, 0.0518], ["Ga", 0.3338, 0.9997, 0.0528], ["Ga", 0.1663, 0.1669, 0.0531], ["Ga", 0.3341, 0.5008, 0.0526], ["Ga", 0.5001, 0.8333, 0.052], ["Ga", 0.5008, 0.3337, 0.0527], ["Ga", 0.6663, 0.6669, 0.0527], ["Ga", 0.8319, 0.9994, 0.0523], ["Ga", 0.6673, 0.1667, 0.0521], ["Ga", 0.8334, 0.4997, 0.0525], ["Ga", 0.0008, 0.8334, 0.0528], ["Ga", 0.9999, 0.3343, 0.0519], ["N", 0.0, 0.5, 0.0656], ["N", 0.1667, 0.8333, 0.0656], ["N", 0.0, 0.0, 0.0656], ["N", 0.1667, 0.3333, 0.0656], ["N", 0.3333, 0.6667, 0.0656], ["N", 0.3333, 0.1667, 0.0656], ["N", 0.5, 0.5, 0.0656], ["N", 0.6667, 0.8333, 0.0656], ["N", 0.5, 0.0, 0.0656], ["N", 0.6667, 0.3333, 0.0656], ["N", 0.8333, 0.6667, 0.0656], ["N", 0.8333, 0.1667, 0.0656], ["Ga", 0.0, 0.5, 0.1053], ["Ga", 0.1667, 0.8333, 0.1053], ["Ga", 0.0, 0.0, 0.1053], ["Ga", 0.1667, 0.3333, 0.1053], ["Ga", 0.3333, 0.6667, 0.1053], ["Ga", 0.3333, 0.1667, 0.1053], ["Ga", 0.5, 0.5, 0.1053], ["Ga", 0.6667, 0.8333, 0.1053], ["Ga", 0.5, 0.0, 0.1053], ["Ga", 0.6667, 0.3333, 0.1053], ["Ga", 0.8333, 0.6667, 0.1053], ["Ga", 0.8333, 0.1667, 0.1053], ["N", 0.1667, 0.6667, 0.1182], ["N", 0.3333, 1.0, 0.1182], ["N", 0.1667, 0.1667, 0.1182], ["N", 0.3333, 0.5, 0.1182], ["N", 0.5, 0.8333, 0.1182], ["N", 0.5, 0.3333, 0.1182], ["N", 0.6667, 0.6667, 0.1182], ["N", 0.8333, 1.0, 0.1182], ["N", 0.6667, 0.1667, 0.1182], ["N", 0.8333, 0.5, 0.1182], ["N", 0.0, 0.8333, 0.1182], ["N", 1.0, 0.3333, 0.1182], ["Ga", 0.1667, 0.6667, 0.1579], ["Ga", 0.3333, 1.0, 0.1579], ["Ga", 0.1667, 0.1667, 0.1579], ["Ga", 0.3333, 0.5, 0.1579], ["Ga", 0.5, 0.8333, 0.1579], ["Ga", 0.5, 0.3333, 0.1579], ["Ga", 0.6667, 0.6667, 0.1579], ["Ga", 0.8333, 1.0, 0.1579], ["Ga", 0.6667, 0.1667, 0.1579], ["Ga", 0.8333, 0.5, 0.1579], ["Ga", 0.0, 0.8333, 0.1579], ["Ga", 1.0, 0.3333, 0.1579], ["N", 0.0, 0.5, 0.1709], ["N", 0.1667, 0.8333, 0.1709], ["N", 0.0, 0.0, 0.1709], ["N", 0.1667, 0.3333, 0.1709], ["N", 0.3333, 0.6667, 0.1709], ["N", 0.3333, 0.1667, 0.1709], ["N", 0.5, 0.5, 0.1709], ["N", 0.6667, 0.8333, 0.1709], ["N", 0.5, 0.0, 0.1709], ["N", 0.6667, 0.3333, 0.1709], ["N", 0.8333, 0.6667, 0.1709], ["N", 0.8333, 0.1667, 0.1709], ["Ga", 0.0, 0.5, 0.2105], ["Ga", 0.1667, 0.8333, 0.2105], ["Ga", 0.0, 0.0, 0.2105], ["Ga", 0.1667, 0.3333, 0.2105], ["Ga", 0.3333, 0.6667, 0.2105], ["Ga", 0.3333, 0.1667, 0.2105], ["Ga", 0.5, 0.5, 0.2105], ["Ga", 0.6667, 0.8333, 0.2105], ["Ga", 0.5, 0.0, 0.2105], ["Ga", 0.6667, 0.3333, 0.2105], ["Ga", 0.8333, 0.6667, 0.2105], ["Ga", 0.8333, 0.1667, 0.2105], ["N", 0.1667, 0.6667, 0.2235], ["N", 0.3333, 1.0, 0.2235], ["N", 0.1667, 0.1667, 0.2235], ["N", 0.3333, 0.5, 0.2235], ["N", 0.5, 0.8333, 0.2235], ["N", 0.5, 0.3333, 0.2235], ["N", 0.6667, 0.6667, 0.2235], ["N", 0.8333, 1.0, 0.2235], ["N", 0.6667, 0.1667, 0.2235], ["N", 0.8333, 0.5, 0.2235], ["N", 0.0, 0.8333, 0.2235], ["N", 1.0, 0.3333, 0.2235], ["H", 0.3333, 1.0, 0.2442], ["H", 0.1667, 0.1667, 0.2442], ["H", 0.3333, 0.5, 0.2442], ["H", 0.5, 0.8333, 0.2442], ["H", 0.6667, 0.6667, 0.2442], ["H", 0.6667, 0.1667, 0.2442], ["H", 0.8333, 0.5, 0.2442], ["H", 0.0, 0.8333, 0.2442], ["H", 1.0, 0.3333, 0.2442], ["Sn", 0.6843, 0.8764, 0.8248], ["O", 0.2325, 0.5195, 0.6865], ["Si", 0.9452, 0.8229, 0.8039], ["O", 0.0992, 0.9037, 0.719], ["O", 0.4577, 0.8128, 0.6485], ["Sn", 0.4659, 0.656, 0.6316], ["O", 0.1537, 0.019, 0.9213], ["Sn", 0.5479, 0.3448, 0.888], ["O", 0.6054, 0.4617, 0.7018], ["O", 0.3252, 0.67, 0.9624], ["O", 0.8665, 0.1599, 0.9625], ["Sn", 0.0686, 0.1136, 0.6381], ["O", 0.9478, 0.6752, 0.8057], ["O", 0.9585, 0.5046, 0.9612], ["O", 0.7695, 0.5042, 0.923], ["Sn", 0.7577, 0.8881, 0.8894], ["O", 0.3581, 0.9212, 0.8244], ["O", 0.4384, 0.0905, 0.6622], ["O", 0.34, 0.8174, 0.7026], ["O", 0.9042, 0.2892, 0.7662], ["O", 0.3213, 0.4325, 0.867], ["O", 0.9701, 0.3481, 0.8698], ["Sn", 0.9407, 0.2178, 0.7332], ["O", 0.6125, 0.1794, 0.8795], ["Sn", 0.1075, 0.9953, 0.8606], ["O", 0.5392, 0.5229, 0.9041], ["O", 0.1741, 0.9004, 0.6625], ["O", 0.7004, 0.339, 0.6034], ["Sn", 0.0006, 0.7979, 0.6825], ["O", 0.5405, 0.1762, 0.7152], ["Sn", 0.8117, 0.7944, 0.6303], ["Sn", 0.134, 0.3442, 0.8836], ["Sn", 0.7821, 0.212, 0.8579], ["O", 0.0404, 0.7295, 0.912], ["O", 0.4639, 0.4954, 0.6039], ["O", 0.8245, 0.0111, 0.7323], ["Sn", 0.2008, 0.7968, 0.7304], ["O", 0.4388, 0.2122, 0.9168], ["O", 0.1891, 0.2971, 0.607], ["Sn", 0.6533, 0.62, 0.9404], ["O", 0.7698, 0.0172, 0.8577], ["O", 0.9402, 0.3344, 0.7045], ["O", 0.7694, 0.0302, 0.7982], ["O", 0.0266, 0.6421, 0.8641], ["Si", 0.8562, 0.2284, 0.6377], ["Sn", 0.4376, 0.6225, 0.882], ["O", 0.7926, 0.7893, 0.8144], ["O", 0.7237, 0.481, 0.8681], ["O", 0.8624, 0.6561, 0.6551], ["O", 0.264, 0.2135, 0.6472], ["O", 0.6328, 0.1297, 0.8291], ["O", 0.8842, 0.2143, 0.606], ["O", 0.4001, 0.2375, 0.6065], ["O", 0.2854, 0.4202, 0.7375], ["O", 0.5512, 0.7782, 0.9094], ["Si", 0.8169, 0.4132, 0.9437], ["O", 0.9638, 0.1958, 0.6542], ["O", 0.8381, 0.6953, 0.9642], ["O", 0.8076, 0.7691, 0.9165], ["O", 0.5295, 0.6984, 0.7166], ["Sn", 0.75, 0.1959, 0.7926], ["O", 0.9675, 0.8675, 0.7721], ["O", 0.3153, 0.1521, 0.9647], ["Si", 0.3509, 0.7719, 0.8285], ["O", 0.3179, 0.9375, 0.7572], ["Sn", 0.3361, 0.8736, 0.6646], ["Sn", 0.6415, 0.6467, 0.6948], ["O", 0.201, 0.3393, 0.9647], ["O", 0.1771, 0.8621, 0.962], ["O", 0.0008, 0.9969, 0.9635], ["Sn", 0.0506, 0.4983, 0.6806], ["O", 0.8379, 0.7756, 0.7078], ["O", 0.231, 0.5672, 0.8981], ["O", 0.0864, 0.1522, 0.8704], ["O", 0.6953, 0.1466, 0.6447], ["O", 0.3145, 0.2406, 0.7025], ["O", 0.3758, 0.4658, 0.6478], ["O", 0.9149, 0.8437, 0.8725], ["O", 0.8665, 0.3586, 0.8221], ["O", 0.4806, 0.015, 0.6047], ["O", 0.0042, 0.5387, 0.6047], ["O", 0.2505, 0.9421, 0.8722], ["O", 0.7878, 0.0465, 0.9132], ["Sn", 0.0029, 0.562, 0.8263], ["O", 0.6839, 0.3254, 0.9631], ["Sn", 0.3269, 0.5994, 0.7207], ["O", 0.0944, 0.1616, 0.7346], ["O", 0.3424, 0.2287, 0.756], ["Sn", 0.8668, 0.6433, 0.8881], ["Si", 0.1583, 0.6607, 0.6165], ["O", 0.5172, 0.4838, 0.9639], ["Sn", 0.4499, 0.134, 0.7504], ["O", 0.6434, 0.7045, 0.6561], ["Si", 0.2706, 0.2703, 0.7319], ["Sn", 0.4506, 0.0764, 0.8505], ["Sn", 0.492, 0.2688, 0.6864], ["Sn", 0.1587, 0.172, 0.9458], ["O", 0.9687, 0.972, 0.6074], ["O", 0.2884, 0.6353, 0.6051], ["O", 0.9061, 0.3964, 0.6496], ["O", 0.1555, 0.6519, 0.6492], ["Sn", 0.5449, 0.177, 0.6278], ["O", 0.3651, 0.7592, 0.8624], ["O", 0.6326, 0.7946, 0.961], ["O", 0.2082, 0.6356, 0.7454], ["O", 0.2026, 0.6375, 0.8194], ["O", 0.4835, 0.7698, 0.8154], ["O", 0.6094, 0.3586, 0.6504], ["Sn", 0.4767, 0.8212, 0.9432], ["Si", 0.3435, 0.3454, 0.6234], ["Sn", 0.006, 0.8367, 0.9425], ["O", 0.3538, 0.8726, 0.9169], ["O", 0.8056, 0.6433, 0.6052], ["Sn", 0.3493, 0.0337, 0.9376], ["O", 0.8415, 0.308, 0.9232], ["O", 0.5954, 0.2085, 0.7775], ["Sn", 0.9532, 0.9379, 0.7369], ["O", 0.6237, 0.7448, 0.8616], ["O", 0.0719, 0.9454, 0.8221], ["O", 0.4902, 0.9964, 0.961], ["O", 0.0476, 0.2417, 0.9201], ["O", 0.1807, 0.8076, 0.6054], ["Si", 0.8808, 0.188, 0.9307], ["O", 0.036, 0.6507, 0.7009], ["Sn", 0.2078, 0.7403, 0.8893], ["O", 0.4184, 0.2331, 0.8566], ["O", 0.6515, 0.7953, 0.6078], ["O", 0.9448, 0.9287, 0.659], ["Sn", 0.8053, 0.4905, 0.6307]]}, "definitions": "The barrier for holes is the channel's valence edge less the insulator's, and that for electrons is the insulator's conduction edge less the channel's. By our own rule, the glass's valence edge passes over one filled level for every 20 anions, which in oxides usually puts it 0.2 to 0.7 eV under the highest, and with nitrogen can put it further. Its conduction edge passes over up to as many empty levels that are spread over fewer than ten atoms.", "run_times": ["r²SCAN and HSE06 on the channel's crystal (4 atoms): 11 s on 16 vCPUs (Intel Xeon).", "melt, quench and vibrations of the glass with PET-MAD, 6 runs (105 atoms): 2,353 to 2,868 s each on 4 vCPUs (AMD EPYC).", "r²SCAN relaxation of the glass in the DFT code, 6 runs (105 atoms): 140 to 431 s each on 16 vCPUs (AMD EPYC, Intel Xeon).", "levels of the glass in the DFT code, once with HSE06 and twice with dielectric-dependent PBE0, 6 runs (105 atoms): 284 to 977 s each on 16 vCPUs (AMD EPYC, Intel Xeon).", "melt and quench of the insulator on the channel with PET-MAD, 10 runs (297 atoms): 939 to 1,932 s each on 16 vCPUs (AMD EPYC).", "r²SCAN relaxation of the stack in the DFT code, 10 runs (387 atoms): 397 to 1,516 s each on 16 vCPUs (Intel Xeon)."]}